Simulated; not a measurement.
{"formula": "Y5Sc4Pd4", "space_group": "I4/m", "property": "electric field gradients and quadrupole couplings", "method": {"name": "r²SCAN", "program": "our DFT code", "known_error": "In our tests on 74 crystals, none a known magnet or with a U, 83 quadrupole couplings lay typically 10% from the measured ones, but small ones can be far off, and in four salts with nearly degenerate d orbitals Fe's Mössbauer splittings were mostly 1.6 to 3 times too large."}, "notes": ["The gradients are for atoms at rest. Vzz is the tensor's principal value of largest size. A coupling is the size of eQVzz/h, for the isotope's tabulated quadrupole moment Q (Stone, IAEA, INDC(NDS)-0833, 2021). A site's number counts its element's sites in the structure's order.", "The gradient at Pd is what is left of large parts that cancel. In our repeats of gradients over 0.3 × 10²¹ V/m² that passed our other checks, our DFT code's and VASP's sizes differed by over a quarter at 3 of 36 sites of Pd and 12 of 55 of Pt."], "caution": "Some of these results are doubtful; see the notes after them.", "values": {"sites": {"Y1": {"Vzz_1e21_V_per_m2": 7.14, "asymmetry": 0.17}, "Y2": {"Vzz_1e21_V_per_m2": 4.2, "asymmetry": 0.18}, "Sc": {"Vzz_1e21_V_per_m2": 1.96, "asymmetry": 0.08, "Vzz_axis": "at right angles to c", "isotope": "45Sc", "quadrupole_coupling_size_MHz": 10.4, "highest_NQR_line_MHz": 2.23}, "Pd": {"Vzz_1e21_V_per_m2": -9.87, "asymmetry": 0.94, "isotope": "105Pd", "quadrupole_coupling_size_MHz": 157, "highest_NQR_line_MHz": 42.0}}}, "structure": {"cell": {"a": 13.014, "c": 3.708}, "sites": [["Y", "2a", 0, 0, 0], ["Y", "8h", 0.3021, 0.3671, 0], ["Sc", "8h", 0.1227, 0.5742, 0], ["Pd", "8h", 0.0446, 0.2335, 0]], "relaxed_in": "r²SCAN", "starting_structure": "a calculated one from the Alexandria database"}, "ground_state": {"method": "r²SCAN", "program": "our DFT code", "energy_above_hull_meV_per_atom": 57, "magnetic_order": "antiferromagnetic"}, "notes_on_the_results": {"notes": ["Among the atoms of Sc, Vzz lies along 2 different directions.", "At Y1, Y2 and Pd, a coarser mesh of k-points may change the gradient by up to a quarter, or by 0.04 × 10²¹ V/m² where it is small.", "The gradients are those of the magnetic state, whose order, uneven filling of the orbitals or slight distortion can give a site a gradient or an asymmetry that the structure's symmetry forbids. Where it makes a site's atoms differ, the largest is given. Vzz runs from +1.74 to +1.96 at Sc, from +3.80 to +4.20 at Y2 and from −9.87 to +8.86 at Pd. An NQR line leaves out the hyperfine field of that order, which would split it.", "Where the asymmetry is near 1, Vzz's sign and axis say little.", "The remaining notes are on the crystal's structure and ground state.", "DFT often gives a metal weak moments that the real one lacks, so this one's may not be real.", "In its magnetic order, a distortion shifts atoms by up to 0.04 Å, which is averaged out in the structure that is given."]}, "run_times": {"this_property": ["Our DFT code, r²SCAN single point with electric field gradients, with its SCF unconverged, 2 runs (13 atoms, 625 k-points, spin-polarised): 19 to 32 min each on 16 vCPUs (AMD EPYC).", "Our DFT code, r²SCAN single point with electric field gradients (13 atoms, 625 k-points, spin-polarised): 10 min on 32 vCPUs (AMD EPYC).", "Our DFT code, r²SCAN single point with electric field gradients (13 atoms, 320 k-points, spin-polarised): 26 min on 16 vCPUs (Intel Xeon).", "Together these used 26 vCPU-hours."]}}